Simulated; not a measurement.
{"property": "XPS core-level shifts at a defect", "host": "bixbyite Y₂O₃", "formula": "Y2O3", "space_group": "Ia-3", "defect": "Si on a site of Y next to an interstitial O", "symbol": "Si_Y–O_i(+1)", "charge": 1, "series": ["Core-level shifts of Si in bixbyite Y₂O₃", "Core-level shifts of the host's atoms around a guest on a site of Y next to an interstitial O in bixbyite Y₂O₃"], "method": "Every value is calculated by DFT, and not measured, in the plane-wave PAW program VASP 6.6.1. The cell has 160 sites, on a lattice from r²SCAN in our DFT code, with one mean-value k-point, a cutoff of 410 eV and the PAW files O, Si_GW and Y_sv. The start is the lowest state of this charge in an earlier search of many sites, shapes and spins, in r²SCAN and HSE06. Its relaxation is in the meta-GGA r²SCAN, as a closed shell. That state's bonds, charges and core levels are used to choose at most three atoms, within 5.5 Å of the defect. On that structure, r²SCAN, the screened hybrid HSE06 and the GGA PBEsol give each one's binding energy as the difference of two total energies (ΔSCF), without and with a whole core hole. Its electron leaves the cell, the valence electrons relax, and the atoms and the other core electrons are held. The hole has no spin, and there is no spin–orbit coupling. Such an energy holds a constant of the PAW file, so only its shift is given, from a reference in the same supercell. Our own code aligns each cell with the perfect one by its far atoms' core levels, and takes out the potential of a charged defect's images, as Kumagai and Oba's point charges (Phys. Rev. B 89, 195205) in the crystal's calculated static permittivity. Bader charges are from critic2, with the smooth valence density summed in the whole density's basins, so they can differ from all-electron ones. The warm-ups start from neutral atoms' density, which in a charged cell draws a harmless warning from VASP's mixer (BRMIX).", "definitions": "A positive shift is to a higher binding energy. It's that between two peaks of one sample, with one Fermi level, in the limit of few defects. A defect that moves the Fermi level also moves all the peaks together, which isn't counted. A charged defect's own potential is counted, with no screening by free carriers or by a nearby defect of the other sign. The initial-state part is from the Kohn–Sham core level in the ground state, and the screening part is the rest, which is negative where the electrons screen the hole better than at the reference. The final state is the one that an SCF with a closed shell reached, and there are no satellites, widths or intensities. Few atoms lie beside a dilute defect, so a shift doesn't show that its peak could be seen. A small v is a vacancy.", "lab_check": "This method missed its lab check, whose mark was a mean miss of 25%. On 36 shifts of a host's atom with one or two known bonds changed, r²SCAN's mean miss was 0.63 eV, or 56% of the measured shifts' mean size (59% in HSE06 and 52% in PBEsol). Of the 34 that were measured at 0.3 eV or more, it gave 33 the right sign and 1 almost no shift, but it gave the smaller shift of Si–H in silicon the wrong sign. All are lines of O, C, Si, Ge or As, so no metal's line was checked, and none was measured at a lone defect in a bulk crystal. They are of the same bond at a surface, at an interface or in a film, where its strain, screening and charge differ. Our shift was too large in 13 of the 14 where our defect was charged (mostly O–H), and too small in 15 of the 22 where it was neutral. On 6 shifts between two forms of a guest, mostly in heavily doped or implanted samples, r²SCAN's mean miss was 2.55 eV (89%), with every sign right. Most of that miss is from two shifts in SiO₂ between forms of opposite charge, which it made about 2.5 times too large.", "known_error": "In our tests in r²SCAN, a cell about twice as large moved 35 shifts at 16 charged defects by a mean 0.02 eV (1.5% of their mean size) and at most 0.08, and 12 shifts at 6 neutral ones by a mean 0.04 eV (6%) and at most 0.15, at a deep defect in silicon. A cutoff of 600 eV with harder PAW files for the light elements moved 20 shifts by a mean 0.01 eV (0.7%). Like atoms' core levels in the perfect cells differ by up to 0.04 eV, and mostly by under 0.01, so a shift of under 0.1 eV means little. Searching 61 defects again, with three times the random moves, found a lower state at 7 of their 183 stable charges (4%).", "notes": ["In our tests on a few gas molecules, the frozen core of this PAW file for Si made Si 2p shifts about 10% larger than all-electron ΔSCF's in PySCF with bonds to F or Cl, and about 20% with bonds to O."], "lines": [{"line": "Si 2p", "atom": "Si1", "which": "the defect's own Si", "neighbours_in_r²SCAN": "4 O at 1.65 to 1.75 Å", "Bader_charge_in_r²SCAN_e": 3.15, "against": "the line of Si_Y(+1) in the same crystal", "shift_eV": {"r²SCAN": 0.51, "HSE06": 0.54, "PBEsol": 0.47}, "agreement_between_methods": "The three methods agree on the sign. They span 0.07 eV, or 14% of their mean size.", "parts_in_r²SCAN_eV": {"initial_state": 0.51, "screening": 0.0}, "alignment_and_images_included_in_r²SCAN_eV": 0.03, "reference_sites_in_r²SCAN": [{"neighbours": "4 O at 1.69 Å", "Bader_charge_e": 3.16}]}, {"line": "O 1s", "atom": "O2", "which": "part of the defect itself, on no site of O's own or sharing one", "neighbours_in_r²SCAN": "1 O at 1.47 Å, 1 Si at 1.75 Å and 2 Y at 2.62 to 2.82 Å", "Bader_charge_in_r²SCAN_e": -0.88, "against": "the line of O in the perfect crystal", "note": "With the hole the lowest empty level lies only 0.19 eV in PBEsol above the highest filled one, at this k-point. So some charge may have fallen towards that hole, or another final state may lie close by, and this shift is less sure.", "shift_eV": {"r²SCAN": 3.83, "HSE06": 4.01, "PBEsol": 3.61}, "agreement_between_methods": "The three methods agree on the sign. They span 0.40 eV, or 10% of their mean size.", "parts_in_r²SCAN_eV": {"initial_state": 3.51, "screening": 0.32}, "alignment_and_images_included_in_r²SCAN_eV": 0.26, "reference_sites_in_r²SCAN": [{"neighbours": "4 Y at 2.25 to 2.33 Å", "Bader_charge_e": -1.47}]}, {"line": "Y 3d", "atom": "Y7", "which": "the Y whose bonds the defect changes most, or one of several such, which is on or near a site of its own, 2.6 Å from the nearest part of the defect", "neighbours_in_r²SCAN": "7 O at 2.23 to 2.62 Å", "Bader_charge_in_r²SCAN_e": 2.21, "against": "the line of Y on the same kind of site in the perfect crystal", "shift_eV": {"r²SCAN": 0.38, "HSE06": 0.4, "PBEsol": 0.35}, "shift_from_the_mean_line_of_all_its_sites_eV": {"r²SCAN": 0.35, "HSE06": 0.37, "PBEsol": 0.32}, "agreement_between_methods": "The three methods agree on the sign. They span 0.05 eV, or 13% of their mean size.", "parts_in_r²SCAN_eV": {"initial_state": 0.38, "screening": 0.0}, "alignment_and_images_included_in_r²SCAN_eV": 0.25, "reference_sites_in_r²SCAN": [{"share": 0.25, "neighbours": "6 O at 2.28 Å", "Bader_charge_e": 2.21, "shift_from_the_mean_eV": 0.08}, {"is_this_atom's": true, "share": 0.75, "neighbours": "6 O at 2.25 to 2.33 Å", "Bader_charge_e": 2.2, "shift_from_the_mean_eV": -0.03}]}], "structure_in_r²SCAN": {"shape": "One Si lies 0.61 Å from a 6-fold site of Y, with 4 O at 1.65 to 1.75 Å. One O lies between the sites, with 1 O at 1.47 Å, 1 Si at 1.75 Å and 2 Y at 2.62 to 2.82 Å. Those two atoms are 1.75 Å apart. The site of Y that holds Si is of kind 2 of 2, which has 6 O at 2.25 to 2.33 Å in the perfect crystal.", "largest_force_eV_per_Å": 0.02, "triplet_above_the_closed_shell_at_this_structure_and_k_point_eV": 3.6, "nearest_and_most_shifted_atoms": {"columns": "atom, x, y and z (Å from the defect's middle), Bader charge (e), and initial-state shift (eV; O 1s, Si 2p and Y 3d) from its own site in the perfect crystal, or for one of the defect's own atoms from its reference", "rows": ["Si1 -0.226 -0.706 0.462 +3.15 +0.51", "O2 0.226 0.706 -0.461 -0.88 +3.51", "O3 1.255 0.761 -1.513 -0.77 +2.85", "O4 0.745 -1.622 1.424 -1.59 +1.26", "O5 -1.125 -1.567 -0.616 -1.59 +1.37", "O6 -1.204 0.237 1.400 -1.56 +1.35", "Y7 -0.065 2.472 -2.374 +2.21 +0.38", "O8 1.805 1.178 1.777 -1.42 -0.29", "Y9 2.652 2.078 -0.017 +2.21 +0.29", "O10 1.755 -2.208 -1.197 -1.42 -0.20", "O11 1.250 3.652 -0.877 -1.46 +0.22", "O12 -1.660 3.286 -0.998 -1.46 +0.20", "O13 -1.157 0.827 -3.409 -1.46 +0.28", "Y14 -2.649 2.103 0.610 +2.21 +0.51", "Y15 2.752 -0.683 -2.407 +2.21 +0.08", "Y16 0.058 1.757 2.956 +2.20 +0.23", "Y17 -2.646 -0.522 -2.382 +2.21 +0.47", "Y18 -0.071 -3.545 2.915 +2.20 +0.60"]}, "references": {"Si_Y(+1)": "One Si lies 0.36 Å from a 6-fold site of Y, with 4 O at 1.69 Å. The site of Y that holds Si is of kind 2 of 2, which has 6 O at 2.25 to 2.33 Å in the perfect crystal."}, "primitive_cell_Å": ["5.3045 5.3045 5.3045", "5.3045 -5.3045 -5.3045", "-5.3045 5.3045 -5.3045"], "supercell_matrix": [[-1, 1, 0], [0, -1, 1], [1, 2, 1]], "nearest_image_Å": 15}, "run_times": ["r²SCAN relaxation in VASP, with core levels and a triplet's single point, 2 runs (160 to 161 atoms): 1,591 to 2,970 s each on 16 vCPUs (AMD EPYC, Intel Xeon).", "r²SCAN relaxation of the perfect cell in VASP, with core levels and Bader charges (160 atoms): 566 s on 16 vCPUs (AMD EPYC).", "r²SCAN single point in VASP, and its Bader charges in critic2, 3 runs (160 to 161 atoms): 455 to 779 s each on 16 vCPUs (AMD EPYC).", "r²SCAN single points without a core hole and with each, in VASP, from a semilocal warm-up, 4 runs (160 to 161 atoms): 598 to 3,636 s each on 16 vCPUs (AMD EPYC, Intel Xeon).", "HSE06 single point without a core hole, in VASP, from a semilocal warm-up, 3 runs (160 to 161 atoms): 2,861 to 4,170 s each on 16 vCPUs (AMD EPYC).", "HSE06 single point with a core hole, in VASP, from a semilocal warm-up, 7 runs (160 to 161 atoms): 2,293 to 4,084 s each on 16 vCPUs (AMD EPYC, Intel Xeon).", "PBEsol single points without a core hole and with each, in VASP, from a semilocal warm-up, 4 runs (160 to 161 atoms): 494 to 1,552 s each on 16 vCPUs (AMD EPYC).", "PBEsol single point without a core hole, in VASP, from a semilocal warm-up (160 atoms): 256 s on 16 vCPUs (AMD EPYC)."]}